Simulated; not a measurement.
{"formula": "Sr3Cu2Sc2O5S2", "space_group": "I4/mmm", "property": "electronic permittivity and Born charges", "method": {"name": "HSE06 perturbation theory, with the ions held, on the structure from r²SCAN", "program": "dft", "known_error": "In our tests of HSE06 on 19 crystals without moments, the electronic permittivity was typically 2% from the measured one, and at worst 35% too low."}, "notes": ["Those differ slightly, which adds to the error of any difference between the runs, and can by itself fail a check.", "The indices and the reflectance, at normal incidence, hold well below the gap and above the vibrations, and the polarisability is by Clausius and Mossotti's relation. A single permittivity is a mean over directions, and the single index and the reflectance follow from the mean electronic permittivity. The principal indices are listed lowest first, and the birefringence is their spread.", "Tensors have x along a and y in the plane of a and b, and a Born tensor is that of the atom at its site's listed position, with a row for each direction of the field. An element's sites are numbered in the structure's order.", "The structure's stability wasn't tested in HSE06.", "The remaining notes are on the crystal's structure and ground state.", "r²SCAN puts Cu's and Ag's filled d levels too high, so such a compound's gap is typically 0.8 to 1.5 eV too narrow, and can close."], "caution": "Some of these results are doubtful; see the notes after them.", "structure": {"cell": {"a": 4.068, "c": 25.936}, "sites": [["Sr", "2a", 0, 0, 0], ["Sr", "4e", 0, 0, 0.1445], ["Cu", "4d", 0, 0.5, 0.25], ["Sc", "4e", 0, 0, 0.4237], ["O", "2b", 0, 0, 0.5], ["O", "8g", 0, 0.5, 0.0864], ["S", "4e", 0, 0, 0.3009]], "relaxed_in": "r²SCAN", "starting_structure": "a measured one from the Crystallography Open Database"}, "values": {"electronic_permittivity": 4.73, "refractive_index": 2.17, "principal_refractive_indices": [2.105, 2.208, 2.208], "birefringence": 0.103, "reflectance_below_the_gap": 0.137, "electronic_polarisability_Å3_per_formula_unit": 28.4, "electronic_permittivity_tensor": [[4.88, 0, 0], [0, 4.88, 0], [0, 0, 4.43]], "born_charges_e": [{"site": "Sr1", "mean": 2.71, "tensor": [[2.54, 0, 0], [0, 2.54, 0], [0, 0, 3.04]]}, {"site": "Sr2", "mean": 2.58, "tensor": [[2.57, 0, 0], [0, 2.57, 0], [0, 0, 2.6]]}, {"site": "Cu", "mean": 0.85, "tensor": [[1.07, 0, 0], [0, 1.07, 0], [0, 0, 0.41]]}, {"site": "Sc", "mean": 4.0, "tensor": [[3.99, 0, 0], [0, 3.99, 0], [0, 0, 4.02]]}, {"site": "O1", "mean": -2.66, "tensor": [[-1.75, 0, 0], [0, -1.75, 0], [0, 0, -4.48]]}, {"site": "O2", "mean": -2.7, "tensor": [[-3.69, 0, 0], [0, -2.12, 0], [0, 0, -2.29]]}, {"site": "S", "mean": -2.06, "tensor": [[-2.22, 0, 0], [0, -2.22, 0], [0, 0, -1.74]]}]}, "ground_state": {"method": "r²SCAN", "program": "dft", "energy_above_hull_meV_per_atom": 46, "magnetic_order": "none"}, "notes_on_the_results": {"notes": ["The field's k-mesh was a little too coarse. So HSE06's response is corrected by two thirds of the change that r²SCAN shows from that mesh to a converged one, since HSE06's electronic permittivity changed by about that share in our tests. Uncorrected, the mean electronic permittivity is 4.67."]}, "run_times": {"this_property": ["HSE06 single point (14 atoms, 25 k-points): 13 s on 16 vCPUs (AMD EPYC).", "HSE06 DFPT permittivity and Born charges with their ground state (14 atoms, 25 k-points): 7.0 min on 16 vCPUs (AMD EPYC).", "r²SCAN DFPT permittivity and Born charges with their ground state (14 atoms, 25 k-points): 90 s on 4 vCPUs (AMD EPYC).", "r²SCAN DFPT permittivity and Born charges with their ground state (14 atoms, 100 k-points, further k-points of its own for the field's response): 31 s on 16 vCPUs (Intel Xeon).", "Together these used 2.2 vCPU-hours."]}}